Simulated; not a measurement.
{"formula": "BiCu3S3", "space_group": "P2_12_12_1", "property": "relaxed structure and ground state", "method": {"name": "revPBE", "program": "dft", "in_general": "The crystal is relaxed with density functional theory in a plane-wave PAW code, using revPBE, a GGA functional, with spin. DFT starts from a learned potential's guess (PET-MAD or PET-OMat) where that lies near the starting structure, and from the starting structure too where the guess goes far. A few collinear magnetic orders are tried wherever a moment survives, and the relaxation keeps the starting symmetry unless such an order lowers it. All this is at 0 K, for perfectly ordered crystals, without zero-point energy, spin–orbit coupling, a Hubbard U or long-range dispersion forces.", "caveats": ["Spin–orbit coupling, which is left out, may narrow or close this gap. In our tests on 266 insulators with bismuth, pooled over methods from PBE and r²SCAN to hybrids and G₀W₀, it took 0.45 eV off the gap in the median, and up to 1.7."]}, "values": {"volume_Å3_per_atom": 20.93, "density_g_per_cm3": 5.62, "formation_energy_eV_per_atom": -0.177, "band_gap_eV": 0.86, "least_direct_gap_eV": 0.92, "magnetic_order": "none"}, "structure": {"cell": {"a": 6.811, "b": 8.229, "c": 10.459}, "sites": [["Bi", "4a", 0.1276, 0.2164, 0.2673], ["Cu", "4a", 0.0202, 0.5693, 0.5392], ["Cu", "4a", 0.0728, 0.1736, 0.5933], ["Cu", "4a", 0.1376, 0.3597, 0.9103], ["S", "4a", 0.0873, 0.8069, 0.429], ["S", "4a", 0.0968, 0.8366, 0.052], ["S", "4a", 0.1086, 0.5513, 0.7532]], "relaxed_in": "revPBE", "starting_structure": "a measured one from the Crystallography Open Database", "before_relaxation": {"space_group": "P2_12_12_1", "cell": {"a": 6.716, "b": 7.723, "c": 10.395}, "sites": [["Bi", "4a", 0.1286, 0.1972, 0.256], ["Cu", "4a", 0.0263, 0.5573, 0.5356], ["Cu", "4a", 0.0784, 0.1904, 0.6047], ["Cu", "4a", 0.1376, 0.3518, 0.9017], ["S", "4a", 0.0862, 0.8214, 0.4305], ["S", "4a", 0.0922, 0.8177, 0.0633], ["S", "4a", 0.1092, 0.5542, 0.7462]]}}, "measured": ["Measured at an unlisted temperature: a = 6.716 Å, b = 7.723 Å and c = 10.395 Å (Kocman and Nuffield, Acta Crystallographica B, 1973; COD 9007578). The relaxed volume is 8.7% larger. In the measured cell, the relaxed fractional coordinates put every atom within 0.19 Å of its measured place."], "notes_on_the_results": {"notes": ["Relaxed BiCu₃S₃: space group P2_12_12_1, 28 atoms in the primitive cell, 20.93 Å³ per atom, 5.62 g/cm³", "Neighbours: Bi has 3 S (1 at 2.62 and 2 at 2.63 Å) [BiS₃ trigonal pyramid]. Cu1 has 4 S (3 at 2.28 to 2.32 and 1 at 3.14 Å) and 2 Cu at 2.67 and 2.76 Å [CuS₃ trigonal plane]. Cu2 has 3 S (1 at 2.26, 1 at 2.29 and 1 at 2.33 Å) and 1 Cu at 2.95 Å [CuS₃ trigonal plane]. Cu3 has 3 S (1 at 2.29, 1 at 2.31 and 1 at 2.33 Å) and 3 Cu (1 at 2.67, 1 at 2.76 and 1 at 2.95 Å). S1 has 4 Cu (2 at 2.31, 1 at 2.33 and 1 at 3.14 Å) and 1 Bi at 2.63 Å. S2 and S3 have 3 Cu at 2.26 to 2.33 Å and 1 Bi at 2.62 to 2.63 Å. The shortest Bi–Cu distance is 3.45 Å.", "DFT ends in this structure both from the starting structure and from a learned potential's guess.", "Formation energy: −0.177 eV per atom, from rhombohedral Bi (space group R-3m), fcc Cu (space group Fm-3m) and orthorhombic S₈ (space group Fddd).", "Magnetism: no moments survive from a start with parallel spins.", "Band gap (revPBE): 0.86 eV, indirect, from Γ to the zone-boundary point k = (0.5, 0, 0.5). The least direct gap is 0.92 eV, at Γ. Spin–orbit coupling, which is left out, may narrow or close this gap. In our tests on 266 insulators with bismuth, pooled over methods from PBE and r²SCAN to hybrids and G₀W₀, it took 0.45 eV off the gap in the median, and up to 1.7. Here k is in the reciprocal axes of the conventional cell."]}, "run_times": {"this_calculation": ["The learned potential PET-MAD, first guess at the structure, which DFT may not use (28 atoms): 15 s on 4 vCPUs (Intel Xeon).", "revPBE single point, 3 runs (28 atoms): from 47 s (72 k-points) to 62 s (24 k-points, spin-polarised) on 4 vCPUs (AMD EPYC), summing to 2.8 min.", "revPBE single point, 2 runs (28 atoms, 96 k-points): 31 to 45 s each on 16 vCPUs (AMD EPYC).", "revPBE relaxation, 3 runs (28 atoms): from 20 s (24 k-points, 8 steps) to 38 s (36 k-points, 2 steps) on 16 vCPUs (AMD EPYC), summing to 93 s.", "revPBE single point with band energies, 2 runs (28 atoms, 54 k-points): 21 s (bands at 26 k-points) and 40 s (bands at 73 k-points) on 16 vCPUs (AMD EPYC).", "revPBE single point with band energies, 3 runs (28 atoms, 54 k-points, bands at 7 k-points): 41 to 44 s each on 4 vCPUs (AMD EPYC), summing to 2.1 min.", "Together these used 82 vCPU-minutes."]}}